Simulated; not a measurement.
{"formula": "Li3BN2", "space_group": "I4_1/amd", "property": "relaxed structure and formation energy", "method": {"name": "r²SCAN", "program": "dft", "known_error": "On compounds other than oxides and halides in our tests, it missed measured formation enthalpies by 0.06 eV per atom and volumes by 1.6% on average. Its competing phases and elements may have used any of our builds. Put on one zero, their energies agreed within 0.13 meV per atom in nine of ten, but about one magnetic run in fifty ended in another state."}, "notes": ["A learned potential took the relaxation's first steps, and DFT finished it. No distortion of lower symmetry was looked for, except any that an order of spins or orbitals brings, so the crystal may be unstable against one.", "The hull is built from a list of measured and predicted phases of these elements, in the same method. Most of those were relaxed by a learned potential and then loosely by DFT, which in a few left the potential's cell as it was.", "A label such as Li1 counts that element's sites, in the structure's order.", "The formation energy is relative to bcc Li, α-rhombohedral B and N₂ molecules.", "The gap in r²SCAN is typically 20 to 30% too narrow, by our tests."], "values": {"formation_energy_eV_per_atom": -0.957, "energy_above_hull_meV_per_atom": 0, "cohesive_energy_eV_per_atom": 4.37, "band_gap_eV": 3.85, "gap_is_direct": true, "least_direct_gap_eV": 3.85, "density_g_per_cm3": 1.79, "volume_Å3_per_atom": 9.23, "magnetic_order": "none", "dimensions_of_bonding": 3, "is_polar": false, "nearest_neighbours_Å": {"B–N": 1.34, "Li–N": 1.97}, "neighbours": {"Li1": "2 N at 1.97 Å (164° apart) [2 more N at 2.65 Å]", "Li2": "4 N (2 at 2.08 and 2 at 2.15 Å) [LiN₄ tetrahedron, angles 104 to 116°]", "B": "2 N at 1.34 Å (176° apart)", "N": "1 B at 1.34 Å and 5 Li (1 at 1.97, 2 at 2.08 and 2 at 2.15 Å)"}, "shortest_distances_of_other_pairs_Å": {"Li–Li": 2.57}, "lowest_mixture_of_other_formulas": [{"formula": "Li3N", "space_group": "P6/mmm", "share_of_atoms": 0.667, "formation_energy_eV_per_atom": -0.446, "structure_is_from": "the Materials Project"}, {"formula": "BN", "space_group": "P6_3/mmc", "share_of_atoms": 0.333, "formation_energy_eV_per_atom": -1.379, "structure_is_from": "the Materials Project"}], "energy_above_that_mixture_meV_per_atom": -200}, "measured": ["Measured on Li3BN2 (α, tetragonal, P42212): density 1.75 g/cm³ (experimental density).", "Measured on Li3BN2 (α, tetragonal, P42212): density 1.747 g/cm³ (calculated from X-ray cell).", "Measured on Li3BN2 (phase not stated): formation enthalpy -534.5 kJ/mol (298 K, oxide melt solution calorimetry).", "Measured on Li3BN2 (P42/mnm): formation enthalpy -534.5 kJ/mol (high-temperature oxide melt drop solution calorimetry).", "Measured on Li3BN2 (P42/mnm): formation enthalpy -0.923 eV per atom (give or take 0.029).", "Measured on Li3BN2 (P42/mnm): volume 9.45 Å³/atom (diffraction)."], "structure": {"origin_choice": 2, "cell": {"a": 6.57, "c": 10.261}, "sites": [["Li", "8e", 0, 0.25, 0.0001], ["Li", "16g", 0.2752, 0.5252, 0.875], ["B", "8e", 0, 0.25, 0.2278], ["N", "16h", 0, 0.0464, 0.2233]], "relaxed_in": "r²SCAN", "before_relaxation": {"source": "a calculated one from the Materials Project", "space_group": "I4_1/amd", "origin_choice": 2, "cell": {"a": 6.632, "c": 10.369}, "sites": [["Li", "8e", 0, 0.25, 0.0012], ["Li", "16g", 0.2758, 0.5258, 0.875], ["B", "8e", 0, 0.25, 0.228], ["N", "16h", 0, 0.047, 0.2234]]}}, "notes_on_the_results": {"notes": ["Through its 2 N, Li1 shares corners with 8 Li (Li–N–Li 80 to 90°). Through its 4 N, Li2 shares edges with 2 Li, and corners with 12 Li (Li–N–Li 80 to 161°). That count leaves out B.", "Another structure of this formula, one from the Materials Project in space group P2_1/c, lies 3 meV per atom below the crystal, which counts as a tie, and has nearly the same volume.", "The relaxed crystal is itself among the listed phases, one from the Materials Project, and the Materials Project or the COD lists a sample in its space group.", "No moments survive from a start with parallel spins.", "The band gap is direct, at Γ."]}, "run_times": {"relaxation_and_ground_state": ["r²SCAN single point, 2 runs (24 atoms): 11 s (75 k-points, spin-polarised) and 12 s (200 k-points) on 4 vCPUs (AMD EPYC).", "r²SCAN relaxation (24 atoms, 75 k-points, 6 steps): 6 s on 16 vCPUs (AMD EPYC).", "r²SCAN single point with band energies (24 atoms, 75 k-points, bands at 49 k-points): 7 s on 16 vCPUs (AMD EPYC).", "r²SCAN single point with band energies (24 atoms, 75 k-points, bands at 3 k-points): 8 s on 4 vCPUs (AMD EPYC).", "Together these used 5.5 vCPU-minutes."]}}